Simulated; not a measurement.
{"subject": "Diffusion of one Cr adatom on bare Si(100), with buckled dimers (p(2×2))", "series": ["Adatoms on bare Si(100), with buckled dimers (p(2×2)), in which the adatom changes", "Cr adatoms on bare faces of compounds and semiconductors, in which the substrate changes"], "substrate": "The cell has H₁₆Si₅₆ and one adatom, in 10.87 × 10.87 Å at 90°, and is 24.7 Å high. The slab was cut from the bulk crystal, with 7 atomic layers and an H-capped back. The lowest 2 layers and their H are held. Its lattice constants are r²SCAN+rVV10's. The p(2×2) buckling stands in for the real face's closely related c(4×2). The clean slab was relaxed in each semilocal method, also from one random shake, which found nothing lower by over 0.02 eV.", "method": {"r²SCAN+rVV10": "Plane-wave PAW in the DFT code, with a cutoff of 510 eV (the middle of a smooth one), 2 × 2 k-points shifted off Γ, Gaussian smearing of 0.01 eV extrapolated to zero, and a dipole correction. Spin is collinear, with a free moment. Each site and saddle is converged to 0.03 eV/Å on DFT's own forces, and each saddle's DFT curvature along its path is negative or nearly zero, unless a doubt says otherwise. Forces had an SCF tolerance of 1e-6 eV an atom, which is looser than the default. Each energy had the default, and the program's search for lower electronic states.", "rev-vdW-DF2": "Converged in the same way in the same cell, with a cutoff of 510 eV. r²SCAN+rVV10's points didn't give its barriers, so it had a search of its own, from those paths.", "PBEsol": "Converged in the same way in the same cell, with a cutoff of 510 eV. r²SCAN+rVV10's points didn't give its barriers, so it had a search of its own, from those paths.", "HSE06+D3(BJ)": "Single points on r²SCAN+rVV10's structures, at 510 eV, with the search for lower electronic states. D3 has its published weights, under which its coefficients can jump along a path, so the barriers are HSE06's without it. Only each route's highest saddle was repeated.", "search": "The learned potential PET-OMat-S v1.0.0, corrected to this case's 224 r²SCAN+rVV10 points, proposed the structures. From 17 unlike places it found 10 sites and traced 19 paths between sites. Exchange with the surface's atoms isn't covered. Every energy here is DFT's, but which sites a saddle joins, and the stability of each point in other directions, rest on that corrected potential. Further rounds let routes stop at minima beneath the surface that lie above the lowest site, but DFT converged no lower route, so the sites and routes are the earlier rounds'.", "left_out": "The energies have no zero-point or thermal part, and no spin–orbit coupling. The cell is neutral, and the surface has no defects but those named."}, "known_errors": ["Against 87 measured barriers on flat faces, mostly of metals, r²SCAN+rVV10's median error is 26% (0.08 eV), more often too high than too low, which misses our mark of 20%. Between cases that share an adatom or a substrate and differ by over 0.1 eV, it has the right order in 169 of 186 pairs, with a mean error of 47% of the mean difference. The measurements have errors too, and those of different laboratories sometimes differ severalfold. Only 9 of them aren't on metals (Ge(001), Si(001), TiO2(110), graphene), and there the median error is 31% (0.09 eV), or 26% in PBEsol.", "Against 26 measured adsorption energies of metal atoms, nearly all on metals, r²SCAN+rVV10's median error is 26% (0.53 eV; always guessing the measured median gives 15%), and it binds too strongly in 21. That misses our mark of 10%.", "A harder search from other starts, begun on another potential, was made for 19 random cases of this sort (4 slower ones, on the less symmetric faces above all, had not ended, and may do worse). It changed 1 of 18 barriers by over 0.03 eV (+0.12 eV), and 3 more had a value in only one of the searches. Rearranged structures are only met by chance, and it met one over 0.1 eV below the usual search's lowest in 4 of those cases. In one its lowest site was 0.1 eV (3%) lower.", "Thicker or wider slabs of this sort weren't tried with an adatom."], "meanings": "An adsorption energy is from the clean slab and the free atom, and is negative where the atom binds. A barrier for hopping is the highest saddle on the lowest route that was found from the adatom's lowest site to a copy of it, less that site's energy. A structure counts as rearranged, and not as a site, if an atom of the slab has left its place, or if the adatom lies over 2 Å below where it would touch the slab from above (by covalent radii).", "doubts": ["Some of these results are doubtful; see the notes after them."], "energies_eV": {"barrier for hopping, in the easiest direction": {"r²SCAN+rVV10": 0.431, "rev-vdW-DF2": 0.481, "PBEsol": 0.621, "HSE06": 0.425}, "adsorption energy": {"r²SCAN+rVV10": -2.883, "rev-vdW-DF2": -2.828, "PBEsol": -3.376, "HSE06+D3(BJ)": -2.471}, "adsorption energy in the rearranged structure": {"r²SCAN+rVV10": -3.56}}, "agreement_between_methods": ["The barrier for hopping spans 0.196 eV among these 4 methods, or 40% of their mean size.", "The adsorption energy spans 0.905 eV among these 4 methods, or 31% of their mean size.", "The separate search in rev-vdW-DF2 found the directions unlike, with a barrier of 0.502 eV in any but the easiest.", "The separate search in PBEsol found the directions unlike, with a barrier of 0.802 eV in any but the easiest.", "They agree on the sign of each energy that more than one of them gives."], "rates_per_second": {"about": "At 25, 100, 250 and 400 °C, for crossing one copy of that saddle from the site that its barrier counts from, by transition-state theory with no tunnelling or recrossing. Every method takes r²SCAN+rVV10's prefactors, which treat the adatom alone, on a held slab, as a quantum harmonic oscillator. The prefactors haven't been checked against measurements, and an error of 0.1 eV in a barrier changes a rate 49-fold at 25 °C and 5.6-fold at 400 °C.", "hopping, in the easiest direction": {"prefactor": "3.1e12, 3.1e12, 3.1e12, 3.1e12 (from vibrations of 2.4, 3.7 and 5.4 THz at the site, and 3.4 and 4.5 THz across the saddle)", "r²SCAN+rVV10": "1.6e5, 4.7e6, 2.2e8, 1.8e9", "rev-vdW-DF2": "2.3e4, 9.9e5, 7.1e7, 7.7e8", "PBEsol": "9.9e1, 1.3e4, 3.2e6, 6.9e7", "HSE06": "2.0e5, 5.6e6, 2.5e8, 2.0e9", "fastest_over_slowest": "2.1e3, 4.4e2, 77, 29"}}, "routes_in_r²SCAN+rVV10": {"barrier for hopping, in the easiest direction": "Routes of this height span the whole plane. On the corrected potential one of them has 5 moves, of 1.9, 0.5, 2.9, 0.5 and 1.9 Å, and advances by (5.3, -5.4) Å."}, "sites_and_saddles_in_r²SCAN+rVV10": {"lowest site": {"nearest_neighbours_A": "1 Si at 2.50, 1 Si at 2.51, 1 Si at 2.52, 1 Si at 2.82, 1 Si at 2.95", "height_over_the_clean_slab's_outermost_atom_A": 0.89, "most_displaced_atom_of_the_slab": "Si, by 0.41 Å", "adatom's_Bader_charge_e": 0.69, "adatom's_Hirshfeld_moment_muB": 4.09, "cell's_moment_muB": 4.0, "highest_filled_and_lowest_empty_level_at_the_sampled_k_points_from_the_vacuum_eV": {"r²SCAN+rVV10": [-4.83, -4.41], "HSE06+D3(BJ)": [-4.94, -4.24]}, "atoms_around_the_adatom_A": "Cr 0.00 0.00 0.00; Si 0.58 2.05 -1.31; Si -2.18 -0.62 -1.09; Si 2.24 0.36 -1.10; Si -0.58 -2.23 -1.63; Si -1.22 1.10 -2.45; Si 1.41 -1.40 -2.44; Si 0.05 -0.16 -3.93"}, "saddle of the hop": {"energy_over_the_lowest_site_eV": 0.431, "nearest_neighbours_A": "1 Si at 2.54, 1 Si at 2.57, 1 Si at 2.60", "height_over_the_clean_slab's_outermost_atom_A": 0.54, "most_displaced_atom_of_the_slab": "Si, by 0.83 Å", "adatom's_Bader_charge_e": 0.71, "adatom's_Hirshfeld_moment_muB": 4.35, "cell's_moment_muB": 4.0, "highest_filled_and_lowest_empty_level_at_the_sampled_k_points_from_the_vacuum_eV": {"r²SCAN+rVV10": [-4.68, -4.35], "HSE06+D3(BJ)": [-4.89, -4.18]}, "adatom's_rough_share_of_the_motion_along_the_path": 0.93, "atoms_around_the_adatom_A": "Cr 0.00 0.00 0.00; Si -0.93 0.91 -2.18; Si -2.49 -0.10 -0.64; Si 0.13 2.51 -0.67; Si 0.56 -0.55 -3.29; Si 1.98 -1.98 -2.00; Si 0.94 -3.57 -0.55; Si 3.59 -0.91 -0.60"}, "other site 1": {"energy_over_the_lowest_site_eV": 0.0, "nearest_neighbours_A": "1 Si at 2.55, 1 Si at 2.70, 1 Si at 2.76, 1 Si at 2.77, 2 Si at 2.83, 2 Si at 2.93", "height_over_the_clean_slab's_outermost_atom_A": -0.8, "most_displaced_atom_of_the_slab": "Si, by 0.49 Å", "adatom's_Bader_charge_e": 0.79, "adatom's_Hirshfeld_moment_muB": 3.98, "cell's_moment_muB": 4.0, "highest_filled_and_lowest_empty_level_at_the_sampled_k_points_from_the_vacuum_eV": {"r²SCAN+rVV10": [-5.21, -4.81]}, "atoms_around_the_adatom_A": "Cr 0.00 0.00 0.00; Si -1.77 1.77 0.48; Si 1.83 -1.83 0.78; Si 1.46 1.29 -1.95; Si -1.30 -1.47 -1.95; Si 0.07 2.75 -0.66; Si -2.75 -0.08 -0.66; Si 2.83 -0.22 -0.71; Si 0.22 -2.84 -0.71; Si 0.07 -0.08 -3.34"}, "other site 2": {"energy_over_the_lowest_site_eV": 0.005, "nearest_neighbours_A": "1 Si at 2.55, 1 Si at 2.70, 2 Si at 2.76, 2 Si at 2.83, 2 Si at 2.93", "height_over_the_clean_slab's_outermost_atom_A": -0.8, "most_displaced_atom_of_the_slab": "Si, by 0.84 Å", "adatom's_Bader_charge_e": 0.79, "adatom's_Hirshfeld_moment_muB": 3.98, "cell's_moment_muB": 4.0, "highest_filled_and_lowest_empty_level_at_the_sampled_k_points_from_the_vacuum_eV": {"r²SCAN+rVV10": [-5.2, -4.81]}, "atoms_around_the_adatom_A": "Cr 0.00 0.00 0.00; Si 1.77 -1.77 0.48; Si -1.83 1.83 0.78; Si 1.29 1.47 -1.95; Si -1.47 -1.29 -1.95; Si 2.75 0.07 -0.66; Si -0.07 -2.75 -0.66; Si -0.23 2.84 -0.71; Si -2.84 0.23 -0.71; Si -0.08 0.08 -3.34"}, "other site 3": {"energy_over_the_lowest_site_eV": 0.024, "nearest_neighbours_A": "1 Si at 2.53, 1 Si at 2.54, 1 Si at 2.74, 1 Si at 2.75, 1 Si at 2.78", "height_over_the_clean_slab's_outermost_atom_A": -0.39, "most_displaced_atom_of_the_slab": "Si, by 0.83 Å", "adatom's_Bader_charge_e": 0.8, "adatom's_Hirshfeld_moment_muB": 4.05, "cell's_moment_muB": 6.0, "highest_filled_and_lowest_empty_level_at_the_sampled_k_points_from_the_vacuum_eV": {"r²SCAN+rVV10": [-5.08, -4.44]}, "atoms_around_the_adatom_A": "Cr 0.00 0.00 0.00; Si 1.42 -2.08 0.25; Si -2.09 1.42 0.26; Si 2.49 -0.37 -1.09; Si -0.39 2.50 -1.09; Si 1.03 1.04 -2.36; Si -0.23 -3.08 -1.12; Si -3.09 -0.22 -1.12; Si -1.73 -1.71 -2.36; Si -0.35 -0.34 -3.74; Si 4.14 0.59 0.33; Si 0.58 4.14 0.33"}, "rearranged structure": {"energy_over_the_lowest_site_eV": -0.677, "place": "beneath the surface", "nearest_neighbours_A": "1 Si at 2.29, 2 Si at 2.48, 2 Si at 2.62, 4 Si at 2.67", "height_over_the_clean_slab's_outermost_atom_A": -2.02, "most_displaced_atom_of_the_slab": "Si, by 1.06 Å, with its neighbours 2 Si at 2.37, 1 Si at 2.56, 1 Cr at 2.62 Å", "adatom's_Hirshfeld_moment_muB": 2.79, "cell's_moment_muB": 2.0, "highest_filled_and_lowest_empty_level_at_the_sampled_k_points_from_the_vacuum_eV": {"r²SCAN+rVV10": [-4.94, -4.34]}, "atoms_around_the_adatom_A": "Cr 0.00 0.00 0.00; Si 0.01 -0.01 -2.29; Si -1.71 -1.72 -0.52; Si 1.72 1.71 -0.52; Si 0.91 -0.91 2.28; Si -0.90 0.90 2.29; Si 2.56 -0.16 0.75; Si 0.16 -2.56 0.76; Si -2.56 0.15 0.77; Si -0.15 2.56 0.77; Si -1.37 1.37 -3.55; Si 1.39 -1.39 -3.55; Si 3.47 1.87 1.41; Si -1.87 -3.47 1.41"}}, "in_the_other_searches": {"rev-vdW-DF2": {"lowest site": {"nearest_neighbours_A": "1 Si at 2.52, 1 Si at 2.70, 2 Si at 2.75, 2 Si at 2.81, 2 Si at 2.92", "size_of_the_adatom's_moment_muB": 3.73}, "saddle of the easiest hop": {"nearest_neighbours_A": "1 Si at 2.52, 1 Si at 2.69, 1 Si at 2.75, 1 Si at 2.77, 1 Si at 2.85", "size_of_the_adatom's_moment_muB": 4.02}}, "PBEsol": {"lowest site": {"nearest_neighbours_A": "2 Si at 2.59, 1 Si at 2.71, 1 Si at 2.76, 2 Si at 2.80, 2 Si at 2.84, 1 Si at 2.98", "size_of_the_adatom's_moment_muB": 3.75}, "saddle of the easiest hop": {"nearest_neighbours_A": "2 Si at 2.56, 1 Si at 2.67, 1 Si at 2.92, 1 Si at 2.93, 2 Si at 2.94", "size_of_the_adatom's_moment_muB": 3.95}}}, "clean_surface": {"band_edges_on_a_Γ_centred_2x2_mesh_from_the_vacuum_eV": {"r²SCAN+rVV10": [-5.36, -4.98], "HSE06+D3(BJ)": [-5.52, -4.79]}, "the_same_at_the_k_points_of_the_adatom's_runs,_which_can_miss_the_edges": {"r²SCAN+rVV10": [-5.35, -4.9], "HSE06+D3(BJ)": [-5.51, -4.7]}}, "free_atom": {"moment_muB": {"r²SCAN+rVV10": 6.0, "rev-vdW-DF2": 6.0, "PBEsol": 6.0, "HSE06+D3(BJ)": 6.0}}, "notes_on_the_results": {"doubts": ["The search met a structure in which the atom has gone beneath the surface, or displaced or reacted with its atoms, and which is 0.68 eV lower in r²SCAN+rVV10. So any barriers are those of a metastable adatom, and the barrier to that structure, which wasn't calculated, may be lower.", "At the saddle of the hop an atom far from the adatom has moved by 0.8 Å, so its energy probably depends on the cell's size.", "At the rearranged structure an atom far from the adatom has moved by 0.9 Å, so its energy probably depends on the cell's size.", "For the lowest site, saddle of the hop and clean slab, the program warned in HSE06+D3(BJ) that D3's coefficients switch near this geometry, which affects the adsorption energy."]}, "run_times": ["r²SCAN+rVV10 relaxation of a clean slab (72 atoms): 61 s on 16 vCPUs (AMD EPYC).", "search for sites and paths on the learned potential PET-OMat-S v1.0.0 (73 atoms): 430 s on 8 vCPUs (Intel Xeon).", "r²SCAN+rVV10 single points that steer the search in the DFT code, 31 runs (73 atoms): 63 to 549 s each on 16 vCPUs (AMD EPYC, AMD EPYC 9755, Intel Xeon, Intel Xeon 6975P-C, Intel Xeon Platinum 8259CL).", "search for sites and paths on the learned potential PET-OMat-S v1.0.0, corrected to the DFT points so far, 8 runs (73 atoms): 493 to 1,745 s each on 8 vCPUs (AMD EPYC).", "search for sites and paths on the learned potential PET-OMat-S v1.0.0, corrected to the DFT points so far, 28 runs (73 atoms): 481 to 1,815 s each on 16 vCPUs (AMD EPYC, Intel Xeon).", "r²SCAN+rVV10 points that settle a minimum, and its search for lower states, in the DFT code, 11 runs (73 atoms): 161 to 1,403 s each on 16 vCPUs (AMD EPYC, Intel Xeon).", "r²SCAN+rVV10 points that settle a saddle, and its search for lower states, in the DFT code, 15 runs (73 atoms): 130 to 1,229 s each on 16 vCPUs (AMD EPYC, Intel Xeon).", "r²SCAN+rVV10 single point of a clean slab, with the search for lower states, in the DFT code (72 atoms): 67 s on 16 vCPUs (AMD EPYC).", "r²SCAN+rVV10 states of a free atom in the DFT code (1 atoms): 31 s on 8 vCPUs (AMD EPYC).", "r²SCAN+rVV10 single point of a clean slab, for its band edges, in the DFT code (72 atoms): 7 s on one H100.", "r²SCAN+rVV10 single points for the adatom's vibrations in the DFT code, 2 runs (73 atoms): 212 to 314 s each on 16 vCPUs (AMD EPYC 9755, Intel Xeon Platinum 8488C).", "rev-vdW-DF2 relaxation of a clean slab, 2 runs (72 atoms): 26 to 85 s each on 16 vCPUs (AMD EPYC).", "rev-vdW-DF2 single point of a clean slab, with the search for lower states, in the DFT code (72 atoms): 47 s on 16 vCPUs (AMD EPYC).", "rev-vdW-DF2 states of a free atom in the DFT code (1 atoms): 26 s on 8 vCPUs (AMD EPYC).", "rev-vdW-DF2 points that settle a minimum, and its search for lower states, in the DFT code, 10 runs (73 atoms): 131 to 435 s each on 16 vCPUs (AMD EPYC, AMD EPYC 9755, Intel Xeon, Intel Xeon 6975P-C).", "rev-vdW-DF2 points that settle a saddle, and its search for lower states, in the DFT code, 28 runs (73 atoms): 114 to 1,777 s each on 16 vCPUs (AMD EPYC, AMD EPYC 9755, Intel Xeon, Intel Xeon 6975P-C, Intel Xeon Platinum 8488C).", "rev-vdW-DF2 single points that steer the search in the DFT code, 60 runs (73 atoms): 45 to 206 s each on 16 vCPUs (AMD EPYC, AMD EPYC 9755, Intel Xeon, Intel Xeon 6975P-C).", "rev-vdW-DF2 points that settle a minimum, and its search for lower states, in the DFT code, 4 runs (73 atoms): 25 to 54 s each on one H100.", "PBEsol relaxation of a clean slab, 2 runs (72 atoms): 13 to 61 s each on 16 vCPUs (AMD EPYC).", "PBEsol single point of a clean slab, with the search for lower states, in the DFT code (72 atoms): 36 s on 16 vCPUs (AMD EPYC).", "PBEsol states of a free atom in the DFT code (1 atoms): 13 s on 8 vCPUs (AMD EPYC).", "PBEsol points that settle a minimum, and its search for lower states, in the DFT code, 5 runs (73 atoms): 73 to 358 s each on 16 vCPUs (AMD EPYC, Intel Xeon).", "PBEsol points that settle a saddle, and its search for lower states, in the DFT code, 12 runs (73 atoms): 130 to 454 s each on 16 vCPUs (AMD EPYC, Intel Xeon).", "PBEsol single points that steer the search in the DFT code, 25 runs (73 atoms): 24 to 284 s each on 16 vCPUs (AMD EPYC, Intel Xeon).", "HSE06+D3(BJ) single point of a clean slab, with the search for lower states, in the DFT code (72 atoms): 26 s on one H100.", "HSE06+D3(BJ) states of a free atom in the DFT code (1 atoms): 27 s on 8 vCPUs (AMD EPYC).", "HSE06+D3(BJ) single point of a clean slab, for its band edges, in the DFT code (72 atoms): 10 s on one H100.", "HSE06+D3(BJ) single points, with the search for lower states, in the DFT code (73 atoms): 49 s on one H100."]}